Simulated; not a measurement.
{"formula": "MoS2", "space_group": "R3m", "property": "a dopant's or impurity's charge states, levels and formation energy", "of": {"defect": "Ni on Mo's site"}, "series": ["Guests on Mo's site in MoS2 (R3m)", "Ni on Mo's site in different crystals"], "results": {"r²SCAN+rVV10": {"method": {"name": "r²SCAN+rVV10 supercell at one k-point, searched from several starting structures in PBEsol, corrected for its size, and set against HSE06's band edges, with the energies of the states that are stable or nearly so from a larger supercell of 96 atoms at four k-points", "program": "VASP 6.6.1 for the supercells and the alignment of the band edges, and our DFT code for the host's permittivities, gap in HSE06 and competing phases, with our own scripts for the search, the relaxations and the size correction", "known_error": "As it's run here, against 45 measured levels of 3d metals on a site (19 in Si or Ge), this method was 0.21 eV off on average, or 17% of the gap (101% at worst), and mostly too high, where guessing mid-gap is 24% off. Any that it didn't find in the gap (8) count as at its edge. That missed our pass mark, since it often mistook the change from one guest to another. As it's run here, 30 levels of 3d metals were 0.19 eV from measured ones on average, or 22% of their mean depth, and mostly too high. Any that it didn't find in the gap (1) count as at its edge. The tests of the method as it's run here weren't blind: the calculation, and our rules for which values count, were refined after results on those cases had been seen, though nothing was fitted to them. With earlier builds and no larger supercell, a blind test passed our mark on 28 levels of Ti to Cu, nearly all in tetrahedral semiconductors, whose depths were 0.18 eV from measured ones on average (21% of the mean depth), though both in gaps of over 3.5 eV were 0.8 eV too high. Formation energies were checked only for 8 interstitial 3d metals in Si, and were 0.43 eV (16%) from measured ones on average, and mostly too low.", "formation_energies": "They are VASP's, all lowered by 0.03 eV, which is our DFT code's difference from it on single points at a charge of −1, each with its own elements. That is because VASP's PAW files here are lighter."}, "values": {"host_band_gap_in_HSE06_eV": 1.43, "stable_charges": [1, 0, -1, -2], "transition_levels": [{"charges": "+1/0", "above_valence_band_eV": 0.07, "below_conduction_band_eV": 1.36}, {"charges": "0/-1", "above_valence_band_eV": 0.54, "below_conduction_band_eV": 0.89}, {"charges": "-1/-2", "above_valence_band_eV": 1.1, "below_conduction_band_eV": 0.32}], "formation_energy_with_fermi_level_at_valence_band_top_eV": {"+2": 3.47, "+1": 3.04, "0": 3.11, "-1": 3.65, "-2": 4.75, "-3": 6.21, "-4": 8.19}, "formation_energy_with_fermi_level_in_mid_gap_eV": 2.94, "growth_for_these_energies": {"favours_the_defect": "most", "chemical_potentials_from_elements_at_0_K_eV": {"Ni": -0.71, "Mo": -2.27}, "in_equilibrium_with": ["solid NiS₂ from the Materials Project"]}, "unpaired_electrons": {"+1": 1, "0": 2, "-1": null, "-2": null}, "capture_of_a_carrier": {"check_of_the_relaxation_energy": {"method": "r²SCAN+rVV10 in VASP, on its own structures, corrected for each cell's size", "in_the_first_supercell_at_one_k_point_eV": 0.03, "in_96_atoms_with_four_k_points_eV": 0.03}, "charge_before": 0, "captures": "electron", "zero_phonon_line_eV": 0.89, "relaxation_energy_eV": 0.03, "mean_phonon_energy_meV": null, "huang_rhys_factor": null, "classical_barrier_to_nonradiative_capture_eV": null, "emission_peak_if_radiative_eV": 0.85, "emission_width_at_300_K_eV": 0.09}}, "bader_charges": {"method": "Bader's partition of r²SCAN+rVV10's density in our DFT code, on VASP's structures and spins, in units of e. They are usually much smaller than formal charges.", "by_the_cell's_charge": {"+1": {"guest": 0.58, "atom_that_it_replaces": 1.33, "nearest_neighbours": [{"element": "S", "count": 5, "mean_charge": -0.55, "in_the_perfect_crystal": -0.66}]}, "0": {"guest": 0.58, "atom_that_it_replaces": 1.33, "nearest_neighbours": [{"element": "S", "count": 5, "mean_charge": -0.57, "in_the_perfect_crystal": -0.66}]}, "−1": {"guest": 0.58, "atom_that_it_replaces": 1.33, "nearest_neighbours": [{"element": "S", "count": 5, "mean_charge": -0.6, "in_the_perfect_crystal": -0.66}]}, "−2": {"guest": 0.57, "atom_that_it_replaces": 1.33, "nearest_neighbours": [{"element": "S", "count": 4, "mean_charge": -0.63, "in_the_perfect_crystal": -0.66}]}}}, "second_code": {"method": "Our DFT code repeated the stable states in r²SCAN+rVV10 as single points on VASP's structures and spins, with its own PAW files and its own energies of the elements. It then searched each for a lower electronic state, with the spin free and the atoms held. The structures, the band edges, any change in a larger supercell and any hydrogen-like estimate are taken from the first calculation, so those aren't checked.", "levels_above_valence_band": {"(+1/0)": {"VASP_eV": 0.07, "dft_eV": 0.06, "difference_as_percent_of_the_gap": -0.7}, "(0/−1)": {"VASP_eV": 0.54, "dft_eV": 0.53, "difference_as_percent_of_the_gap": -0.7}, "(−1/−2)": {"VASP_eV": 1.1, "dft_eV": 1.07, "difference_as_percent_of_the_gap": -1.9}}, "formation_energy_from_the_elements_in_mid_gap": {"VASP_eV": 4.52, "dft_eV": 4.5, "difference_as_percent": -0.6}, "search_by_charge": {"+1": "It found no state more than 0.05 eV lower.", "0": "It found no state more than 0.05 eV lower.", "−1": "It found no state more than 0.05 eV lower.", "−2": "It found no state more than 0.05 eV lower."}}}, "HSE06": {"method": {"name": "HSE06 supercell at one k-point, with the atoms relaxed from where r²SCAN+rVV10 left them after a search in PBEsol, and also from where the other hybrid did, and corrected for its size, with r²SCAN+rVV10's changes of energy in a larger supercell of 96 atoms at four k-points", "program": "Our DFT code, after the semilocal runs in VASP 6.6.1, with our own scripts for the search, the relaxations and the size correction", "known_error": "As it's run here, against 45 measured levels of 3d metals on a site (19 in Si or Ge), this method was 0.18 eV off on average, or 16% of the gap (101% at worst), where guessing mid-gap is 24% off. Any that it didn't find in the gap (7) count as at its edge. That missed our pass mark, since it often mistook the change from one guest to another. As it's run here, 30 levels of 3d metals were 0.18 eV from measured ones on average, or 21% of their mean depth. Any that it didn't find in the gap (5) count as at its edge. The tests of the method as it's run here weren't blind: the calculation, and our rules for which values count, were refined after results on those cases had been seen, though nothing was fitted to them."}, "values": {"host_band_gap_eV": 1.3, "stable_charges": [0, -1, -2], "transition_levels": [{"charges": "0/-1", "above_valence_band_eV": 0.25, "below_conduction_band_eV": 1.04}, {"charges": "-1/-2", "above_valence_band_eV": 0.91, "below_conduction_band_eV": 0.39}]}}, "DD-RSH-CAM": {"method": {"name": "DD-RSH-CAM supercell at one k-point, with the atoms relaxed from where r²SCAN+rVV10 left them after a search in PBEsol, and also from where the other hybrid did, and corrected for its size, with r²SCAN+rVV10's changes of energy in a larger supercell of 96 atoms at four k-points", "program": "Our DFT code, after the semilocal runs in VASP 6.6.1, with our own scripts for the search, the relaxations and the size correction", "known_error": "As it's run here, against 42 measured levels of 3d metals on a site (19 in Si or Ge), this method was 0.23 eV off on average, or 19% of the gap (89% at worst), where guessing mid-gap is 24% off. Any that it didn't find in the gap (7) count as at its edge. That missed our pass mark, since it often mistook the change from one guest to another. It gave no value for 3 more. As it's run here, 27 levels of 3d metals were 0.44 eV from measured ones on average, or 51% of their mean depth. We count that as a miss. Any that it didn't find in the gap (7) count as at its edge. It gave no value for 3 more, which may be the harder ones. The tests of the method as it's run here weren't blind: the calculation, and our rules for which values count, were refined after results on those cases had been seen, though nothing was fitted to them."}, "values": {"host_band_gap_eV": 1.32, "stable_charges": [0, -1, -2, -3], "transition_levels": [{"charges": "0/-1", "above_valence_band_eV": 0.14, "below_conduction_band_eV": 1.18}, {"charges": "-1/-2", "above_valence_band_eV": 0.84, "below_conduction_band_eV": 0.49}, {"charges": "-2/-3", "above_valence_band_eV": 1.18, "below_conduction_band_eV": 0.14}]}}}, "agreement": "The functionals r²SCAN+rVV10, HSE06 and DD-RSH-CAM agree that this defect can turn negative (an acceptor level), but not on whether it can also turn positive (a donor level): in r²SCAN+rVV10 it is stable at a charge of +1, 0, −1 and −2; in HSE06 at 0, −1 and −2; in DD-RSH-CAM at 0, −1, −2 and −3. A level counts here however deep it is, and needn't dope the crystal. Of the levels that can be compared, (0/−1) differs most: r²SCAN+rVV10, HSE06 and DD-RSH-CAM put it 38%, 19% and 11% of the way up their gaps, and differ by 27% of the gap. These results aren't independent: the hybrids start from r²SCAN+rVV10's structures and spins, or from each other's, and try no other charge, and r²SCAN+rVV10 takes HSE06's band edges. At a charge of +1 their spins differ, with a net moment of 1 μB in r²SCAN+rVV10, 1 μB in HSE06 and 3 μB in DD-RSH-CAM. At a charge of −1 their spins differ, with a net moment of 1 μB in r²SCAN+rVV10, 5 μB in HSE06 and 5 μB in DD-RSH-CAM. At a charge of −2 their spins differ, with a net moment of 2 μB in r²SCAN+rVV10, 0 μB in HSE06 and 2 μB in DD-RSH-CAM. At a charge of −3 their spins differ, with a net moment of 1 μB in r²SCAN+rVV10, 1 μB in HSE06 and 3 μB in DD-RSH-CAM.", "formation_energy_from_the_elements_in_mid_gap": {"about": "The guest comes from its element at 0 K, and any atom that it replaces returns to its own, so no compound limits their chemical potentials. The Fermi level is in the middle of HSE06's gap, and each method has its own lowest charge there. The elements have r²SCAN's structures and magnetic orders in each method, but for weak moments and moves worth under 0.05 eV, and any change that r²SCAN found in a larger supercell is added in each. Unless it's noted otherwise, the r²SCAN and rev-vdW-DF2 values are VASP's, shifted by our DFT code's difference from it on single points in r²SCAN. The HSE06 value comes from the same code and supercells as its levels, with no dispersion forces. The rev-vdW-DF2 value comes from single points in VASP on r²SCAN's structures and spins, at each charge within 0.5 eV of the lowest in r²SCAN. HSE06's and rev-vdW-DF2's formation energies haven't been checked against measurements. HSE06's value rests on elemental Mo and Ni, and a hybrid is poorly suited to a magnetic metal.", "r²SCAN+rVV10": {"program": "VASP, shifted towards our DFT code", "charge": -1, "energy_eV": 4.5}, "HSE06": {"program": "our DFT code", "charge": -1, "energy_eV": 4.47, "by_charge_with_fermi_level_at_valence_band_top_eV": {"0": 4.87, "−1": 5.12, "−2": 6.03}}, "rev-vdW-DF2": {"program": "VASP, shifted towards our DFT code", "charge": -1, "energy_eV": 4.37}, "agreement": {"on_the_sign": "they agree", "spread_eV": 0.13, "spread_as_percent_of_the_mean_size": 3}}, "explaining_quantities": {"about": "These are for the first supercell, and the charges that came out stable, except those whose energy is only an estimate. Each functional relaxes from the last one's structure, and stops once it's predicted to gain under 8 meV more (16 in r²SCAN, after its first step), so distances may be a few hundredths of an Å off its own minimum, or still the last one's. One k-point can split bonds that should be equal, by as much as 6% for a soft centre in a narrow gap, and so a splitting of that size doesn't show a real distortion. A guest's move off its site may be false too. Orbitals are Kohn–Sham ones at the supercell's one k-point, which misses the band edges, and count from that functional's own valence-band top with no correction for the cell's charge, so they aren't transition levels. The nearest atoms needn't all be bonded.", "host_band_edges_on_r²SCAN+rVV10's_structure_with_the_mean_potentials_aligned": {"r²SCAN+rVV10": {"valence_band_top_eV": 0.0, "conduction_band_bottom_eV": 1.03}, "HSE06": {"valence_band_top_eV": -0.29, "conduction_band_bottom_eV": 1.14}}, "host_static_permittivity_in_r²SCAN_principal_values": [5.9, 14.9, 14.9], "r²SCAN+rVV10": {"moments_and_shares": "within VASP's atomic spheres", "nearest_atoms_of_the_replaced_atom_Å": {"S": [2.4, 2.4, 2.4, 2.4, 2.4, 2.4]}, "by_charge": {"+1": {"no_atom_moved_in_this_functional": true, "nearest_atoms_Å": {"S": [2.21, 2.22, 2.23, 2.24, 2.39], "Mo": [2.81]}, "guest_off_its_site_Å": 0.54, "largest_move_of_a_host_atom_Å": 0.33, "the_cell's_moment_μB": 1, "moment_on_the_guest_μB": 0.08, "highest_filled_orbital": {"eV": -0.38, "percent_on_the_guest": 8}, "lowest_empty_orbital": {"eV": 0.02, "percent_on_the_guest": 9}}, "0": {"no_atom_moved_in_this_functional": true, "nearest_atoms_Å": {"S": [2.2, 2.21, 2.22, 2.23, 2.36], "Mo": [2.8]}, "guest_off_its_site_Å": 0.57, "largest_move_of_a_host_atom_Å": 0.35, "the_cell's_moment_μB": 2, "moment_on_the_guest_μB": 0.11, "highest_filled_orbital": {"eV": -0.17, "percent_on_the_guest": 6}, "lowest_empty_orbital": {"eV": 0.18, "percent_on_the_guest": 8}}, "-1": {"is_settled": false, "no_atom_moved_in_this_functional": true, "nearest_atoms_Å": {"S": [2.2, 2.2, 2.21, 2.21, 2.36], "Mo": [2.76]}, "guest_off_its_site_Å": 0.63, "largest_move_of_a_host_atom_Å": 0.4, "the_cell's_moment_μB": 1, "moment_on_the_guest_μB": 0.03, "highest_filled_orbital": {"eV": -0.01, "percent_on_the_guest": 6}, "lowest_empty_orbital": {"eV": 0.3, "percent_on_the_guest": 12}}, "-2": {"is_settled": false, "no_atom_moved_in_this_functional": true, "nearest_atoms_Å": {"S": [2.18, 2.19, 2.19, 2.19], "Mo": [2.7, 2.71]}, "guest_off_its_site_Å": 0.66, "largest_move_of_a_host_atom_Å": 0.08, "the_cell's_moment_μB": 2, "moment_on_the_guest_μB": 0.39, "highest_filled_orbital": {"eV": 0.13, "percent_on_the_guest": 14}, "lowest_empty_orbital": {"eV": 0.54, "percent_on_the_guest": 12}}}}, "HSE06": {"moments_and_shares": "Hirshfeld's and Voronoi's, in our DFT code", "nearest_atoms_of_the_replaced_atom_Å": {"S": [2.39, 2.39, 2.39, 2.39, 2.39, 2.39]}, "by_charge": {"0": {"nearest_atoms_Å": {"S": [2.19, 2.2, 2.21, 2.22, 2.38], "Mo": [2.8]}, "guest_off_its_site_Å": 0.57, "largest_move_of_a_host_atom_Å": 0.34, "the_cell's_moment_μB": 2, "moment_on_the_guest_μB": 0.12, "highest_filled_orbital": {"eV": -0.32, "percent_on_the_guest": 4}, "lowest_empty_orbital": {"eV": 0.6, "percent_on_the_guest": 5}}, "-1": {"nearest_atoms_Å": {"S": [2.38, 2.39, 2.39, 2.39, 2.39, 2.39]}, "guest_off_its_site_Å": 0.01, "largest_move_of_a_host_atom_Å": 0.05, "the_cell's_moment_μB": 5, "moment_on_the_guest_μB": 1.54, "highest_filled_orbital": {"eV": -0.26, "percent_on_the_guest": 5}, "lowest_empty_orbital": {"eV": 0.86, "percent_on_the_guest": 10}}, "-2": {"nearest_atoms_Å": {"S": [2.18, 2.18, 2.18, 2.18], "Mo": [2.72, 2.72]}, "guest_off_its_site_Å": 0.64, "largest_move_of_a_host_atom_Å": 0.11, "the_cell's_moment_μB": 0, "moment_on_the_guest_μB": -0.36, "highest_filled_orbital": {"eV": -0.12, "percent_on_the_guest": 3}, "lowest_empty_orbital": {"eV": 0.94, "percent_on_the_guest": 2}}}}, "DD-RSH-CAM": {"moments_and_shares": "Hirshfeld's and Voronoi's, in our DFT code", "nearest_atoms_of_the_replaced_atom_Å": {"S": [2.39, 2.39, 2.39, 2.39, 2.39, 2.39]}, "by_charge": {"0": {"nearest_atoms_Å": {"S": [2.35, 2.35, 2.41, 2.45, 2.48, 2.94]}, "guest_off_its_site_Å": 0.35, "largest_move_of_a_host_atom_Å": 0.24, "the_cell's_moment_μB": 2, "moment_on_the_guest_μB": 1.66, "highest_filled_orbital": {"eV": -0.47, "percent_on_the_guest": 3}, "lowest_empty_orbital": {"eV": 0.42, "percent_on_the_guest": 3}}, "-1": {"nearest_atoms_Å": {"S": [2.41, 2.41, 2.42, 2.48, 2.48, 2.49]}, "guest_off_its_site_Å": 0.1, "largest_move_of_a_host_atom_Å": 0.1, "the_cell's_moment_μB": 5, "moment_on_the_guest_μB": 1.79, "highest_filled_orbital": {"eV": -0.29, "percent_on_the_guest": 4}, "lowest_empty_orbital": {"eV": 0.72, "percent_on_the_guest": 5}}, "-2": {"nearest_atoms_Å": {"S": [2.34, 2.35, 2.44, 2.45, 2.45, 2.93]}, "guest_off_its_site_Å": 0.33, "largest_move_of_a_host_atom_Å": 0.21, "the_cell's_moment_μB": 2, "moment_on_the_guest_μB": 1.68, "highest_filled_orbital": {"eV": -0.12, "percent_on_the_guest": 4}, "lowest_empty_orbital": {"eV": 0.86, "percent_on_the_guest": 3}}, "-3": {"nearest_atoms_Å": {"S": [2.32, 2.33, 2.4, 2.4, 2.47], "Mo": [2.97]}, "guest_off_its_site_Å": 0.41, "largest_move_of_a_host_atom_Å": 0.2, "the_cell's_moment_μB": 3, "moment_on_the_guest_μB": 1.7, "highest_filled_orbital": {"eV": 0.11, "percent_on_the_guest": 3}, "lowest_empty_orbital": {"eV": 0.94, "percent_on_the_guest": 3}}}}}, "structure": {"host": {"relaxed_in": "r²SCAN+rVV10", "relaxed_by": "our DFT code", "cell": {"a": 3.175, "c": 18.585}, "sites": [["Mo", "3a", 0, 0, 0], ["S", "3a", 0, 0, 0.2497], ["S", "3a", 0, 0, 0.417]], "starting_structure": "a measured one from the Crystallography Open Database"}, "defect_in_r²SCAN+rVV10": {"supercell_vectors_Å": [[6.351, -3.667, -6.195], [0.0, 7.333, -6.195], [6.351, 3.667, 6.195]], "the_16_nearest_atoms_from_the_guest_by_charge_Å": {"+1": [["S", 1.24, -1.2, -1.38], ["S", -0.37, 1.68, -1.4], ["S", 1.07, -1.11, 1.62], ["S", -0.37, 1.49, 1.64], ["S", -1.84, -1.11, -1.04], ["Mo", 1.21, 2.54, 0.17], ["Mo", 2.82, -0.29, 0.17], ["Mo", -1.98, 2.49, 0.22], ["S", -2.19, -1.32, 2.03], ["Mo", 1.17, -3.05, 0.23], ["S", 2.82, 1.59, -1.37], ["S", 2.77, 1.55, 1.74], ["Mo", -3.59, -0.33, 0.39], ["Mo", -2.02, -3.04, 0.38], ["S", -3.56, 1.5, -1.26], ["S", -0.45, -3.93, -1.26]], "0": [["S", 1.22, -1.2, -1.37], ["S", -0.42, 1.67, -1.38], ["S", 1.04, -1.11, 1.62], ["S", -0.44, 1.47, 1.62], ["S", -1.85, -1.07, -1.02], ["Mo", 1.16, 2.54, 0.18], ["Mo", 2.79, -0.28, 0.18], ["S", -2.19, -1.28, 2.03], ["Mo", -2.05, 2.53, 0.23], ["Mo", 1.17, -3.05, 0.23], ["S", 2.77, 1.6, -1.35], ["S", 2.72, 1.56, 1.74], ["Mo", -3.64, -0.27, 0.38], ["Mo", -2.05, -3.02, 0.39], ["S", -3.62, 1.53, -1.26], ["S", -0.49, -3.9, -1.25]], "-1, not settled": [["S", -1.68, -0.4, 1.36], ["S", 1.68, -0.41, 1.37], ["S", -1.49, -0.27, -1.61], ["S", 1.49, -0.28, -1.61], ["S", 0.0, 2.14, 0.98], ["Mo", -1.64, -2.21, -0.2], ["Mo", 1.65, -2.21, -0.19], ["S", 0.0, 2.56, -2.0], ["Mo", -3.26, 0.6, -0.25], ["Mo", 3.26, 0.6, -0.25], ["S", 0.0, -3.12, 1.33], ["S", 0.0, -3.06, -1.76], ["Mo", -1.59, 3.33, -0.39], ["Mo", 1.6, 3.33, -0.39], ["S", -3.15, 2.43, 1.25], ["S", 3.15, 2.43, 1.25]], "-2, not settled": [["S", 1.58, -0.26, -1.48], ["S", 1.57, -0.25, 1.5], ["S", -1.58, -0.27, -1.48], ["S", -1.57, -0.26, 1.51], ["Mo", -1.65, -2.15, 0.02], ["Mo", 1.65, -2.14, 0.02], ["S", 0.01, 2.53, -1.48], ["S", 0.01, 2.56, 1.58], ["Mo", -3.24, 0.67, 0.02], ["Mo", 3.24, 0.68, 0.02], ["S", 0.01, -3.02, -1.52], ["S", 0.0, -3.01, 1.56], ["Mo", -1.57, 3.46, 0.04], ["Mo", 1.59, 3.46, 0.04], ["S", -3.15, 2.5, -1.52], ["S", 3.16, 2.5, -1.52]]}}}, "notes": {"on all the methods": ["Charges from +2 to −4 were calculated, in a supercell of 48 atoms whose images lie 9.6 Å apart. There, at one mean-value k-point, away from Γ, VASP relaxed 130 defect structures with PBEsol, and then, with r²SCAN+rVV10, the best at each charge that the defect held. A relaxation stops, often at its first step in the second functional, once it is predicted to gain under 4 meV more in the first or 8 meV in the second (16 after its first step), and that gain is counted. One that runs out of steps may have up to 50 meV left. The size correction (after Kumagai and Oba) uses a static permittivity of 5.9 to 14.9 by axis. That correction takes the crystal as uniform, and served for the search's comparisons of sites, structures and spins in PBEsol and r²SCAN+rVV10, and for relaxation energies. For the formation energies and levels it was then replaced, in each functional and supercell, by a like correction for a Gaussian charge in a stack of dielectric slabs, one for each layer, with 0.7 Å of vacuum between them and the same overall permittivities. That includes a dipole across the nearest gap between layers, whose size was matched to the far atoms' potentials. None of the tests against measurements used the slabs. Of the structures in PBEsol, 68 began from random distortions, at charges of +2, +1, 0, −1, −2, −3 and −4. Where PBEsol left other forms near the best there, the lowest few were relaxed in r²SCAN+rVV10 too. Last, six in PBEsol began from the best structure of a nearby charge. That stage, with its finds carried to nearby charges, lowered the first supercell's own state by 0.08 eV at −3. Since the first supercell's size can decide between close structures, four more of them, at charges of −1, −2 and −3, were relaxed in r²SCAN+rVV10 in a larger one too. No clearly lower state came of that.", "Only the nearest neighbours are listed, so longer bonds may be left out.", "Every value leaves out spin–orbit coupling, which in r²SCAN+rVV10 narrows the host's gap by 0.03 eV (3%).", "The host was relaxed with its symmetry kept. On a coarser k-mesh that both codes took, VASP's gap with the supercell's PAW files differs from our DFT code's in HSE06 by +0.014 eV (+1.0%), and in DD-RSH-CAM by +0.005 eV (+0.4%).", "DD-RSH-CAM's share of exact exchange comes from the electronic permittivity in r²SCAN, and wasn't made self-consistent. Fitted to the screening in the random-phase approximation on r²SCAN's bands, its inverse range is 1.39 Å⁻¹.", "The search can still miss a lower structure. In 91 settled defects of a random sample, twelve further random starting structures at each charge that they held lowered the least energy at some Fermi level by over 0.1 eV in 11, in r²SCAN's first supercell. The median of those falls was 0.4 eV (17% of the gap), and the largest 1.9 eV. Counting unstable charges too, 27 of 424 states fell by over 0.1 eV. This record's values include no such further random structures.", "At a charge of −3, the stage with random starts replaced the search's earlier state, for a gain of under 0.5 eV. That earlier state may not have gone on to any larger supercell or hybrid, where it could be the lower. ", "To scale any error here, 0.1 eV is 7% of this crystal's gap in HSE06. The tests and other runs of ours that the methods' notes cite mostly used earlier builds of the programs."], "on r²SCAN+rVV10": ["Aligned by the mean electrostatic potential, HSE06's valence-band top lies 0.29 eV below r²SCAN+rVV10's, and its conduction-band bottom 0.11 eV above r²SCAN+rVV10's, whose gap is 1.03 eV with the supercell's settings. Unless it is said below, a deep level stays put while those edges move, so its depth changes by that edge's shift.", "With r²SCAN+rVV10, VASP also relaxed the states that are stable or nearly so in a larger supercell, of 96 atoms whose images lie 12.7 Å apart, and corrected them likewise. That changed their energies by +0.08 eV at +1, +0.07 eV at 0, +0.07 eV at −1, +0.13 eV at −2 and +0.13 eV at −3. In that cell they and the perfect crystal were last relaxed with four k-points in place of one, which by itself changed their energies by up to 0.09 eV. The results include those changes, while the structures and the relaxation that follows a capture are the first cell's. Any other charge takes the change of the nearest one that was repeated. Counting from the valence-band top, the first cell alone gave (+1/0) at 0.07 eV; (0/−1) at 0.55 eV; (−1/−2) at 1.04 eV.", "At a charge of −2, with two unpaired electrons and 78% of the atoms' spin on one Ni and four Mo, it has 4 S at 2.19 Å, where Mo had 6 S at 2.40 Å (of which 2 S are now 2.93 to 3.01 Å away), and lies 0.7 Å off the site. At a charge of −1, with one unpaired electron and 58% of the atoms' spin on two Mo, it has 5 S at 2.20 to 2.36 Å, where Mo had 6 S at 2.40 Å (of which 1 S is now 3.25 Å away), and lies 0.6 Å off the site. At a charge of 0, with two unpaired electrons and 75% of the atoms' spin on four Mo, it has 5 S at 2.20 to 2.36 Å, where Mo had 6 S at 2.40 Å (of which 1 S is now 3.25 Å away), and lies 0.6 Å off the site. At a charge of +1, with one unpaired electron and 67% of the atoms' spin on three Mo, it has 5 S at 2.21 to 2.39 Å, where Mo had 6 S at 2.40 Å (of which 1 S is now 3.26 Å away), and lies 0.5 Å off the site.", "At a charge of 0 the defect can capture an electron from the conduction-band bottom, which frees 0.89 eV. The atoms then move, by 9.2 amu^½ Å in mass-weighted distance, and give 0.03 eV to phonons, so the emission peaks at 0.85 eV. They relax too little within the cell for the phonons' energy to be told from noise, but by a classical estimate the band is 0.09 eV wide at half its height at 300 K. As it came, that energy is 35 meV, for a Huang–Rhys factor of 0.9, which is only for information. The two states' parabolas cross 5.9 eV up, which is the classical barrier to capture without light. Any error in HSE06's gap passes into these energies. This isn't the light of a transition within Ni's own d or f shells, which wasn't calculated. With so little relaxation the barrier can't be told from noise either. In our tests of an earlier version of this method in GaN, emission peaks were 0.15 to 0.9 eV too low, or 4 to 26% of its gap.", "Each layer's mean position in its plane was held, since in a supercell one defect can make whole layers slide, as it couldn't in a large crystal. Where Ni has a partly filled d or f shell, its levels are less sure, since r²SCAN misplaces such a shell. The spin isn't settled, since in the first supercell, with five unpaired electrons the charge of −1 lies only about 0.05 eV higher than with one; and with no unpaired electrons the charge of −2 lies only about 0.11 eV higher than with two.", "At a charge of +2, where it isn't stable, the last carriers may be the band's own, which only so small a cell holds near the defect. The size correction reaches 3.1 eV in the first supercell, so the energy at a charge of −3 and −4 is less sure. The level (+1/0) lies inside r²SCAN's own valence band, and would leave the gap if it moved with that edge to HSE06's. The level (+1/0) lies so near the valence-band top that the charge +1 may not be stable.", "The chemical potentials rest on energies at 0 K in r²SCAN+rVV10, by our DFT code, of the elements, the host and any competing phases, each relaxed within its symmetry and searched for lower magnetic states in small cells. Those phases were picked from lists of known and predicted crystals by earlier calculations and learned potentials' estimates, so one may have been missed. Unmeasured cells that seem to be only the host with a little of the guest weren't counted.", "The formation energy depends only on the difference between the two chemical potentials, and other pairs may give the same."], "on HSE06": ["Our DFT code then relaxed the perfect cell and 19 of the defect's structures in HSE06, on the same lattice but without dispersion forces. The perfect cell's atoms moved by up to 0.02 Å, which gained 0.12 eV, and the defect's structures were given the same moves beforehand. The valence-band top and the gap of 1.30 eV are HSE06's by our DFT code for the crystal's own cell, whose atoms were relaxed likewise, but on a k-mesh and with its symmetry kept. That narrowed the gap by 0.13 eV.", "At each structure's end our DFT code searched for a lower electronic state, with the net spin free. The atoms were held in that search, so it can miss a state that is lower only once they have moved. At a charge of −2 the state that counts is that search's, with opposed moments and no net spin, and lies 0.05 eV below the state with two unpaired electrons from which the search began, which is part of its gain on relaxing.", "At a charge of +1 the defect was also relaxed from the structure and spin that it has in DD-RSH-CAM, which gave no clearly lower state that it holds tightly. At a charge of 0 the defect was also relaxed from the structure and spin that it has in DD-RSH-CAM, which gave no clearly lower state that it holds tightly. At a charge of −2 the defect was also relaxed from the structure and spin that it has in DD-RSH-CAM, which gave no clearly lower state that it holds tightly. At a charge of −4 the defect was also relaxed from the structure and spin that it has in DD-RSH-CAM, which gave no clearly lower state that it holds tightly.", "With r²SCAN+rVV10, VASP also relaxed the states that are stable or nearly so in a larger supercell, of 96 atoms whose images lie 12.7 Å apart, and corrected them likewise. That changed their energies by +0.08 eV at +1, +0.07 eV at 0, +0.07 eV at −1, +0.13 eV at −2 and +0.13 eV at −3. In that cell they and the perfect crystal were last relaxed with four k-points in place of one, which by itself changed their energies by up to 0.09 eV. HSE06 wasn't run in that cell, and its energies at those charges are given the same changes. Any other charge takes the change of the nearest one that was repeated.", "As the Fermi level rises through the gap, the defect's charge goes from 0 to −1, then −2. (0/−1) lies 0.25 eV above the valence-band top and 1.04 eV below the conduction-band bottom. (−1/−2) lies 0.91 eV above the valence-band top and 0.39 eV below the conduction-band bottom. No positive state was found to be stable in the gap (though the crossing (+1/0) lies only 0.12 eV inside the valence band).", "Counting from the valence-band top, the study from r²SCAN+rVV10's energies, in HSE06's gap of 1.43 eV on r²SCAN's structure, has (+1/0) at 0.07 eV; (0/−1) at 0.54 eV; (−1/−2) at 1.10 eV.", "At a charge of −2, it has 4 S at 2.18 Å, where Mo had 6 S at 2.39 Å (of which 2 S are now 2.95 to 3.02 Å away), and lies 0.6 Å off the site. At a charge of −1, with five unpaired electrons, it has 6 S at 2.39 Å, where Mo had 6 S at 2.39 Å. At a charge of 0, with two unpaired electrons and 70% of the atoms' spin on four Mo, it has 5 S at 2.19 to 2.38 Å, where Mo had 6 S at 2.39 Å (of which 1 S is now 3.24 Å away), and lies 0.6 Å off the site.", "The defect's own relaxation in HSE06 gained 0.03 eV at +2, 0.03 eV at +1, 0.02 eV at 0, 0.02 eV at −1, 0.06 eV at −2, 0.02 eV at −3 and 0.02 eV at −4.", "Each layer's mean position in its plane was held, since in a supercell one defect can make whole layers slide, as it couldn't in a large crystal. Where Ni has a partly filled d or f shell, its levels are less sure, since its starting structures and spins come from semilocal functionals, and a hybrid too can misplace such a shell."], "on DD-RSH-CAM": ["Our DFT code then relaxed the perfect cell and 19 of the defect's structures in DD-RSH-CAM, on the same lattice but without dispersion forces. The perfect cell's atoms moved by up to 0.02 Å, which gained 0.13 eV, and the defect's structures were given the same moves beforehand. The valence-band top and the gap of 1.32 eV are DD-RSH-CAM's by our DFT code for the crystal's own cell, whose atoms were relaxed likewise, but on a k-mesh and with its symmetry kept. That narrowed the gap by 0.13 eV. DD-RSH-CAM's share of exact exchange falls from 100% at short range to 8% at long range, which is the inverse of the crystal's electronic permittivity, and is half way between at 0.3 Å. Where a band edge is made of d levels whose shell isn't full, DD-RSH-CAM's gap can be far too wide: by 1 to 3 eV in the monoxides from MnO to NiO (Liu et al., 2020, J. Phys.: Condens. Matter 32, 015502). In our tests it is 0.7 eV too wide in TiO₂, whose shell is empty, and in LiCoO₂, whose cobalt has no moment, it is 6.5 eV where HSE06 gives 4.2.", "At each structure's end our DFT code searched for a lower electronic state, with the net spin free. The atoms were held in that search, so it can miss a state that is lower only once they have moved. At a charge of +1 the state that counts is that search's, with three unpaired electrons, and lies 0.61 eV below the state with three unpaired electrons from which the search began, which is part of its gain on relaxing. At a charge of −3 the state that counts is that search's, with three unpaired electrons, and lies 0.04 eV below the state with one unpaired electron from which the search began, which is part of its gain on relaxing. At a charge of −4 the state that counts is that search's, with two unpaired electrons, and lies 1.21 eV below the state with no net spin from which the search began, which is part of its gain on relaxing.", "At a charge of +1 the defect was also relaxed from the structure and spin that it has in HSE06, which gave no clearly lower state that it holds tightly. At a charge of 0 the defect was also relaxed from the structure and spin that it has in HSE06, which gave no clearly lower state that it holds tightly. At a charge of −2 the defect was also relaxed from the structure and spin that it has in HSE06, which gave no clearly lower state that it holds tightly. At a charge of −3 the defect was also relaxed from the structure and spin that it has in HSE06, which gave no clearly lower state that it holds tightly.", "With r²SCAN+rVV10, VASP also relaxed the states that are stable or nearly so in a larger supercell, of 96 atoms whose images lie 12.7 Å apart, and corrected them likewise. That changed their energies by +0.08 eV at +1, +0.07 eV at 0, +0.07 eV at −1, +0.13 eV at −2 and +0.13 eV at −3. In that cell they and the perfect crystal were last relaxed with four k-points in place of one, which by itself changed their energies by up to 0.09 eV. DD-RSH-CAM wasn't run in that cell, and its energies at those charges are given the same changes. Any other charge takes the change of the nearest one that was repeated.", "As the Fermi level rises through the gap, the defect's charge goes from 0 to −1, then −2, then −3. (0/−1) lies 0.14 eV above the valence-band top and 1.18 eV below the conduction-band bottom. (−1/−2) lies 0.84 eV above the valence-band top and 0.49 eV below the conduction-band bottom. (−2/−3) lies 1.18 eV above the valence-band top and 0.14 eV below the conduction-band bottom. No positive state was found to be stable in the gap (though the crossing (+1/0) lies only 0.17 eV inside the valence band).", "Counting from the valence-band top, the study from r²SCAN+rVV10's energies, in HSE06's gap of 1.4 eV, has (+1/0) at 0.07 eV; (0/−1) at 0.54 eV; (−1/−2) at 1.10 eV. That puts (+1/0) 1.36 eV, (0/−1) 0.89 eV and (−1/−2) 0.32 eV below HSE06's conduction-band bottom.", "At a charge of −2, with two unpaired electrons and 43% of the atoms' spin on one Ni, it has 5 S at 2.34 to 2.45 Å, where Mo had 6 S at 2.39 Å (of which 1 S is now 2.93 Å away), and lies 0.3 Å off the site. At a charge of −1, with five unpaired electrons and 34% of the atoms' spin on one Ni, it has 6 S at 2.41 to 2.49 Å, where Mo had 6 S at 2.39 Å. At a charge of −3, with three unpaired electrons and 48% of the atoms' spin on one Ni, it has 5 S at 2.32 to 2.47 Å, where Mo had 6 S at 2.39 Å (of which 1 S is now 2.97 Å away), and lies 0.4 Å off the site. At a charge of 0, with two unpaired electrons and 45% of the atoms' spin on one Ni, it has 5 S at 2.35 to 2.48 Å, where Mo had 6 S at 2.39 Å (of which 1 S is now 2.94 Å away), and lies 0.3 Å off the site.", "The defect's own relaxation in DD-RSH-CAM gained 0.80 eV at +2, 0.85 eV at +1, 0.74 eV at 0, 0.20 eV at −1, 0.86 eV at −2, 0.96 eV at −3 and 1.30 eV at −4.", "Each layer's mean position in its plane was held, since in a supercell one defect can make whole layers slide, as it couldn't in a large crystal. Where Ni has a partly filled d or f shell, its levels are less sure, since its starting structures and spins come from semilocal functionals, and a hybrid too can misplace such a shell. That near the conduction-band bottom, and at so high a charge, (−2/−3) may not lie in the gap at all, given the error of the correction for the cell's size."]}, "run_times": ["HSE06 single point, with a search for lower states, in our DFT code (48 atoms): 235 s on 8 vCPUs (Intel Xeon).", "HSE06 relaxation, with a search for lower states, in our DFT code, 20 runs (48 atoms): 135 to 3,285 s each on 8 vCPUs (AMD EPYC, Intel Xeon).", "HSE06 band edges of the host in our DFT code, 2 runs (3 atoms): 19 to 21 s each on 16 vCPUs (Intel Xeon).", "HSE06 relaxation of the host's own cell in our DFT code (3 atoms): 12 s on 8 vCPUs (AMD EPYC).", "DD-RSH-CAM single point, with a search for lower states, in our DFT code (48 atoms): 827 s on 8 vCPUs (Intel Xeon).", "DD-RSH-CAM relaxation, with a search for lower states, in our DFT code, 20 runs (48 atoms): 213 to 7,602 s each on 8 vCPUs (AMD EPYC, Intel Xeon).", "DD-RSH-CAM band edges of the host in our DFT code, 2 runs (3 atoms): 25 to 49 s each on 16 vCPUs (Intel Xeon).", "DD-RSH-CAM relaxation of the host's own cell in our DFT code (3 atoms): 15 s on 8 vCPUs (Intel Xeon).", "HSE06 single point of a reference in our DFT code, 2 runs (1 atoms): 25 to 94 s each on 8 vCPUs (AMD EPYC).", "r²SCAN+rVV10 single point, with a search for lower states, in our DFT code, 5 runs (48 atoms): 80 to 149 s each on 8 vCPUs (AMD EPYC, Intel Xeon).", "r²SCAN+rVV10 single point of a reference in our DFT code, 2 runs (1 atoms): 5 s each on 8 vCPUs (AMD EPYC)."]}